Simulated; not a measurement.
{"reaction": "LaCl3(OMe2) → LaCl3 + Me2O", "what": "Loss of OMe2 from trichloro(dimethyl ether)lanthanum as a neutral molecule, in the gas", "ligands": {"OMe2": "dimethyl ether"}, "about": "Each species is calculated as one uncharged molecule in vacuum, in its lowest form found, whatever its form in a real solid, liquid or vapour. Molecules are chosen to fill series, and some have never been made.", "series": ["Loss of OMe2 from MCl3(OMe2) as a neutral molecule, in the gas", "Loss of L from LaCl3L as a neutral molecule, in the gas"], "method": {"program": "The DFT code, in Gaussian basis sets, with all electrons and scalar relativity (X2C).", "structures": "Shapes, conformers and spins were searched with the learned potential OrbMol-v2. The lowest few of each spin were then relaxed in PBE0-D3(BJ), which also gave the harmonic vibrations. That used x2c-TZVPPall on C and H, and the energies' basis on other atoms.", "energies": "Single points on those structures, each with a search for lower electronic states, in x2c-TZVPPall (quadruple zeta from K on) with added diffuse functions, and with no counterpoise correction. Open shells are unrestricted, and so is a singlet where that lowers it. Each species has the spin that is lowest in ωB97M-V, which is the main method. ωB97M(2) is a double hybrid.", "CCSD(T)": "On restricted Hartree–Fock orbitals, in x2c-TZVPPall, plus MP2's change on going to x2c-QZVPPall with added diffuse functions. Hf to Hg instead have cc-pwCVTZ-PP and cc-pwCVQZ-PP, with core potentials. The valence is correlated, with any shells just under it, and the rest is frozen. It isn't extrapolated to a complete basis.", "thermal_terms": "An ideal gas at 1 bar, of rigid rotors with PBE0-D3(BJ)'s unscaled harmonic vibrations. The entropy of modes under about 100 cm⁻¹ is damped by Grimme's formula. Only one conformer counts, so entropies and free energies of floppy molecules are rough. All the methods share these terms, and the spin–orbit shift.", "charges_and_bond_orders": "Intrinsic charges and spin populations come from the DFT code's own form of intrinsic atomic orbitals, and bond orders are Wiberg–Mayer indices in similar orbitals.", "spin_orbit_coupling": "Its shift is that of self-consistent two-component PBE0, in a triple-zeta basis with spin–orbit core potentials on heavy atoms. A light degenerate radical has its first-order lowering instead, and a free F, Cl or Br atom has its hydride's shift plus that lowering (an atom's from the DFT code's built-in PBE atom)."}, "check_against_measurements": "This reaction counts as unchecked, as the check had too few cases like it. On 25 measured binding enthalpies of neutral ligands (mostly CO on transition metals, and amines and ethers on group 13), ωB97M-V is off by a mean of 13 kJ/mol (12%), and misses the marks that were set beforehand.", "check_of_the_search": "Of 139 random reactions that were searched again, with 2.5 times the effort and other random starts, 0 of 263 species and 2 of 32 saddles came out over 4 kJ/mol lower. The largest fall in a barrier was 41 kJ/mol (13%). The reaction enthalpies moved by a mean of 0.1 kJ/mol (0.04%). That leaves out 1 whose repeat hadn't ended.", "products_less_reactants": {"enthalpy_at_298_K_kJ_per_mol": {"ωB97M-V": 113.8, "PBE0-D3(BJ)": 107.7, "r²SCAN-D4": 105.9, "ωB97M(2)": 117.3, "CCSD(T)": 118.8}, "agreement": "The 5 values agree on its sign. They span 13 kJ/mol, or 11% of ωB97M-V's.", "its_parts_kJ_per_mol": {"ωB97M-V electronic energy": 120.7, "spin–orbit shift": 0.0, "PBE0-D3(BJ) zero-point energy": -4.8, "heating to 298 K": -2.0}, "PBE0-D3(BJ)_entropy_at_298_K_J_per_mol_K": 145, "ωB97M-V_Gibbs_energy_at_1_bar_kJ_per_mol": {"298 K": 71, "500 K": 39, "700 K": 7}, "D3(BJ)_dispersion's_part_of_PBE0's_value_kJ_per_mol": 15.1}, "the_broken_bond_in_PBE0-D3(BJ)": {"ligand": "OMe2", "distances_Å": {"La–O": 2.475}, "bond_order": 0.35, "relaxed_force_constant_N_per_m": 77, "ligand's_intrinsic_charge_e": 0.19, "ligand's_Bader_charge_e": 0.06, "electronic_energy_to_part_the_unrelaxed_fragments_kJ_per_mol": 120, "their_relaxation_afterwards_kJ_per_mol": {"the rest": -2, "the ligand": -3}}, "ceilings_on_the_rate": {"method": "A rough ceiling, as no path was searched: the equilibrium constant, times the rate at which the two products would rejoin if every collision of hard spheres 5 Å across did so, and at most kT/h. A barrier to rejoining, a change of spin or the need to line up makes the real rate lower, perhaps by powers of ten. It's the forward rate alone, in the high-pressure limit, so a small molecule at a reactor's pressure can be far slower, and a surface far faster. The rates aren't checked against measurements, and an error of 10 kJ/mol changes one 8-fold at 300 °C. The methods share their entropies, whose error can be tenfold too, and isn't in the spread.", "200 °C": {"log10_of_the_rate_per_s": {"ωB97M-V": 5.1, "PBE0-D3(BJ)": 5.7, "r²SCAN-D4": 5.9, "ωB97M(2)": 4.7, "CCSD(T)": 4.5}, "spread_across_methods_in_powers_of_ten": 1.4, "in_ωB97M-V": {"set_by": "the products' parting", "ΔH_kJ_per_mol": 111, "log10_of_the_prefactor_of_exp(−ΔH/RT)_per_s": 17.3}}, "300 °C": {"log10_of_the_rate_per_s": {"ωB97M-V": 7.3, "PBE0-D3(BJ)": 7.8, "r²SCAN-D4": 8.0, "ωB97M(2)": 7.0, "CCSD(T)": 6.8}, "spread_across_methods_in_powers_of_ten": 1.2, "in_ωB97M-V": {"set_by": "the products' parting", "ΔH_kJ_per_mol": 109, "log10_of_the_prefactor_of_exp(−ΔH/RT)_per_s": 17.2}}, "400 °C": {"log10_of_the_rate_per_s": {"ωB97M-V": 8.8, "PBE0-D3(BJ)": 9.3, "r²SCAN-D4": 9.5, "ωB97M(2)": 8.6, "CCSD(T)": 8.5}, "spread_across_methods_in_powers_of_ten": 1.0, "in_ωB97M-V": {"set_by": "the products' parting", "ΔH_kJ_per_mol": 108, "log10_of_the_prefactor_of_exp(−ΔH/RT)_per_s": 17.2}}}, "species": [{"species": "LaCl3(OMe2)", "name": "trichloro(dimethyl ether)lanthanum", "formula": "C2H6Cl3LaO", "spin": "singlet", "starts_relaxed": {"by the learned potential": 32, "by DFT, until clearly higher": 3}, "in_PBE0-D3(BJ)": {"bonds_to_the_centre": [{"ligand": "Cl", "count": 3, "distances_Å": {"La–Cl": 2.605}, "bond_order": 0.93, "relaxed_force_constant_N_per_m": 141, "ligand's_intrinsic_charge_e": -0.45}, {"ligand": "OMe2", "count": 1, "distances_Å": {"La–O": 2.475}, "bond_order": 0.35, "relaxed_force_constant_N_per_m": 77, "ligand's_intrinsic_charge_e": 0.19}], "angles_degrees": {"Cl–La–Cl": [118, 123], "Cl–La–O": [88, 96]}, "centre's_charge_e": {"intrinsic": 1.14, "Bader": 2.12}, "dipole_moment_D": 4.73, "highest_filled_level_eV": -8.43, "orbital_gap_eV": 7.21, "zero_point_energy_kJ_per_mol": 221.1, "entropy_at_298_K_J_per_mol_K": 477, "strongest_harmonic_infrared_bands_[cm⁻¹,km/mol]": [[309, 264], [929, 87], [1112, 76], [1184, 35], [3042, 47]], "atoms_Å": "La 0.000 0.000 0.000; Cl -0.543 0.133 -2.544; Cl 2.506 0.055 0.717; Cl -1.970 0.281 1.685; C 0.869 -3.178 -0.845; O -0.169 -2.462 -0.181; C -1.453 -3.057 -0.348; H 0.683 -3.196 -1.921; H 0.919 -4.196 -0.453; H 1.806 -2.663 -0.636; H -1.439 -4.074 0.050; H -2.167 -2.458 0.216; H -1.727 -3.069 -1.405"}}, {"species": "LaCl3", "name": "lanthanum trichloride", "formula": "Cl3La", "spin": "singlet", "starts_relaxed": {"by the learned potential": 16, "by DFT, until clearly higher": 3}, "in_PBE0-D3(BJ)": {"bonds_to_the_centre": [{"ligand": "Cl", "count": 3, "distances_Å": {"La–Cl": 2.573}, "bond_order": 1.01, "relaxed_force_constant_N_per_m": 160, "ligand's_intrinsic_charge_e": -0.4}], "angles_degrees": {"Cl–La–Cl": [119]}, "centre's_charge_e": {"intrinsic": 1.2, "Bader": 2.11}, "dipole_moment_D": 1.69, "highest_filled_level_eV": -8.9, "orbital_gap_eV": 6.33, "zero_point_energy_kJ_per_mol": 6.7, "entropy_at_298_K_J_per_mol_K": 358, "strongest_harmonic_infrared_bands_[cm⁻¹,km/mol]": [[311, 1], [326, 297]], "atoms_Å": "La 0.000 0.000 0.000; Cl 1.425 -1.490 -1.539; Cl 0.240 2.557 -0.159; Cl -1.061 -1.029 2.106"}}, {"species": "Me2O", "name": "dimethyl ether", "formula": "C2H6O", "smiles": "COC", "spin": "singlet"}], "run_times": ["search over shapes, conformers and spins, with the learned potential OrbMol-v2, 3 runs (4 to 13 atoms): 13 to 41 s each on 4 vCPUs (AMD EPYC).", "PBE0-D3(BJ) relaxations and vibrations, in the DFT code (13 atoms): 512 s on 8 vCPUs (AMD EPYC).", "single points in four functionals, with PBE0's charges and bond orders, in the DFT code (13 atoms): 145 s on 8 vCPUs (AMD EPYC).", "PBE0-D3(BJ) relaxations and vibrations, in the DFT code, 2 runs (4 to 9 atoms): 11 to 248 s each on 4 vCPUs (AMD EPYC).", "single points in four functionals, with PBE0's charges and bond orders, in the DFT code, 2 runs (4 to 9 atoms): 22 to 87 s each on 4 vCPUs (AMD EPYC, Intel Xeon).", "PBE0 single points without and with spin–orbit coupling, in the DFT code (13 atoms): 17 s on 8 vCPUs (AMD EPYC).", "CCSD(T) in a triple-zeta basis, and MP2 in a quadruple-zeta one, in the DFT code (13 atoms): 325 s on 16 vCPUs (Intel Xeon).", "PBE0 single points without and with spin–orbit coupling, in the DFT code, 2 runs (4 to 9 atoms): 4 to 11 s each on 4 vCPUs (AMD EPYC).", "CCSD(T) in a triple-zeta basis, and MP2 in a quadruple-zeta one, in the DFT code, 2 runs (4 to 9 atoms): 9 to 38 s each on 8 vCPUs (AMD EPYC).", "PBE0-D3(BJ) single points of the two unrelaxed fragments, in the DFT code (4 atoms): 15 s on 4 vCPUs (AMD EPYC)."]}